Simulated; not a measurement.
{"series": "GaN with 8 X on cation sites, in a cell of 48 formula units, as a film at +3% strain", "what_changes": "the element X", "about": "These values are gathered from the members' own records, and the series may have further members that aren't given here. A pair of members is compared in the methods that have both. The methods disagree on it if two put it in opposite orders, each by more than any stated margin, and it's otherwise too close to tell if one is within that margin. Signs are counted likewise. A percentage is null where the mean size is within the margin. Agreement between methods doesn't show that they're right.", "quantities": [{"quantity": "the wurtzite phase's gap, in eV", "methods_and_checks": ["DFT, from structures that the learned potential PET-MAD proposed. Each semilocal functional has its own relaxations, and any other method is a single point on those of r²SCAN+rVV10. A film is a bulk cell, strained from its own composition's stress-free wurtzite phase. The gap counts a defect's level. The nearest checks against measurements follow. The HSE06 gap, against AlScN, AlBN, AlYN and ZnMgO films: 12% off on 13 values (mark 10%); the changes are 39% off; 7 of 8 go the right way. This missed our marks."], "members": [{"member": "Sc", "r²SCAN+rVV10": 2.25, "r²SCAN": 2.25, "PBEsol": 1.82, "LDA": 2.03, "HSE06": 3.08}, {"member": "B", "r²SCAN+rVV10": 2.06, "r²SCAN": 2.03, "PBEsol": 1.62, "LDA": 1.87, "HSE06": 2.95}, {"member": "Y", "r²SCAN+rVV10": 1.89, "r²SCAN": 1.89, "PBEsol": 1.47, "LDA": 1.66, "HSE06": 2.7}, {"member": "Gd", "r²SCAN+rVV10": 1.84, "r²SCAN": 1.84, "PBEsol": 1.43, "LDA": 1.62, "HSE06": 2.65}, {"member": "La", "r²SCAN+rVV10": 1.53, "r²SCAN": 1.54, "PBEsol": 1.15, "LDA": 1.28, "HSE06": 2.39}, {"member": "Lu", "r²SCAN+rVV10": 1.94, "r²SCAN": 1.94, "PBEsol": 1.52, "LDA": 1.73, "HSE06": 2.78}, {"member": "In", "r²SCAN+rVV10": 1.48, "r²SCAN": 1.47, "PBEsol": 1.07, "LDA": 1.27, "HSE06": 2.31}], "agreement": {"margin": 0.03, "all methods": {"on_each_member's_sign": {"agree": 7, "disagree": 0}, "on_each_pair's_order": {"agree": 20, "disagree": 0, "too_close_to_tell": 1}}, "r²SCAN against r²SCAN+rVV10": {"on_each_member's_sign": {"agree": 7, "disagree": 0}, "on_each_pair's_order": {"agree": 21, "disagree": 0}, "mean_difference": -0.00429, "mean_absolute_difference_as_percent_of_the_mean_size": 0.4, "mean_absolute_difference_in_changes_between_members_as_percent_of_their_mean_size": 4.0}, "PBEsol against r²SCAN+rVV10": {"on_each_member's_sign": {"agree": 7, "disagree": 0}, "on_each_pair's_order": {"agree": 21, "disagree": 0}, "mean_difference": -0.416, "mean_absolute_difference_as_percent_of_the_mean_size": 22.4, "mean_absolute_difference_in_changes_between_members_as_percent_of_their_mean_size": 6.6}, "LDA against r²SCAN+rVV10": {"on_each_member's_sign": {"agree": 7, "disagree": 0}, "on_each_pair's_order": {"agree": 20, "disagree": 0, "too_close_to_tell": 1}, "mean_difference": -0.219, "mean_absolute_difference_as_percent_of_the_mean_size": 11.8, "mean_absolute_difference_in_changes_between_members_as_percent_of_their_mean_size": 6.6}, "HSE06 against r²SCAN+rVV10": {"on_each_member's_sign": {"agree": 7, "disagree": 0}, "on_each_pair's_order": {"agree": 21, "disagree": 0}, "mean_difference": 0.839, "mean_absolute_difference_as_percent_of_the_mean_size": 45.2, "mean_absolute_difference_in_changes_between_members_as_percent_of_their_mean_size": 10.1}}}, {"quantity": "the barrier to uniform reversal by the layered hexagonal structure, in meV per formula unit", "methods_and_checks": ["DFT, from structures that the learned potential PET-MAD proposed. Each semilocal functional has its own relaxations, and any other method is a single point on those of r²SCAN+rVV10. A film is a bulk cell, strained from its own composition's stress-free wurtzite phase. A barrier is its top over the starting state, so it leaves out the larger climb from any lower structure on the way. Barriers have no measured values. The nearest checks against measurements follow, for r²SCAN+rVV10. The steepest slope of a uniform reversal's energy against its polarisation, in stress-free cells, against alloy films' coercive fields: 4.0 times as large on 9 values (mark 50%). This missed our marks. In clamped AlScN it's 6 times. Films switch by nuclei and moving walls. That slope's relative changes, against those of coercive fields: the changes are 39% off; 12 of 14 go the right way. This met our marks."], "members": [{"member": "Sc", "r²SCAN+rVV10": 300.0, "r²SCAN": 306.4, "PBEsol": 281.4, "LDA": 290.2, "HSE06": 311.8}, {"member": "B", "r²SCAN+rVV10": 364.8, "r²SCAN": 357.0, "PBEsol": 360.6, "LDA": 380.0, "HSE06": 362.0}, {"member": "Y", "r²SCAN+rVV10": 321.4, "r²SCAN": 325.0, "PBEsol": 297.6, "LDA": 310.3, "HSE06": 328.5}, {"member": "Gd", "r²SCAN+rVV10": 337.5, "r²SCAN": 340.2, "PBEsol": 312.7, "LDA": 326.2, "HSE06": 347.0}, {"member": "La", "r²SCAN+rVV10": 361.6, "r²SCAN": 357.7, "PBEsol": 335.8, "LDA": 353.8, "HSE06": 364.8}, {"member": "Lu", "r²SCAN+rVV10": 315.7, "r²SCAN": 321.5, "PBEsol": 296.3, "LDA": 307.3, "HSE06": 332.5}, {"member": "In", "r²SCAN+rVV10": 412.1, "r²SCAN": 414.6, "PBEsol": 395.8, "LDA": 413.1, "HSE06": 421.7}], "agreement": {"margin": 2.0, "all methods": {"on_each_member's_sign": {"agree": 7, "disagree": 0}, "on_each_pair's_order": {"agree": 19, "disagree": 2}}, "r²SCAN against r²SCAN+rVV10": {"on_each_member's_sign": {"agree": 7, "disagree": 0}, "on_each_pair's_order": {"agree": 20, "disagree": 0, "too_close_to_tell": 1}, "mean_difference": 1.33, "mean_absolute_difference_as_percent_of_the_mean_size": 1.4, "mean_absolute_difference_in_changes_between_members_as_percent_of_their_mean_size": 13.3}, "PBEsol against r²SCAN+rVV10": {"on_each_member's_sign": {"agree": 7, "disagree": 0}, "on_each_pair's_order": {"agree": 20, "disagree": 0, "too_close_to_tell": 1}, "mean_difference": -19.0, "mean_absolute_difference_as_percent_of_the_mean_size": 5.5, "mean_absolute_difference_in_changes_between_members_as_percent_of_their_mean_size": 18.3}, "LDA against r²SCAN+rVV10": {"on_each_member's_sign": {"agree": 7, "disagree": 0}, "on_each_pair's_order": {"agree": 21, "disagree": 0}, "mean_difference": -4.6, "mean_absolute_difference_as_percent_of_the_mean_size": 2.7, "mean_absolute_difference_in_changes_between_members_as_percent_of_their_mean_size": 22.3}, "HSE06 against r²SCAN+rVV10": {"on_each_member's_sign": {"agree": 7, "disagree": 0}, "on_each_pair's_order": {"agree": 19, "disagree": 2}, "mean_difference": 7.89, "mean_absolute_difference_as_percent_of_the_mean_size": 2.5, "mean_absolute_difference_in_changes_between_members_as_percent_of_their_mean_size": 16.5}}}, {"quantity": "the barrier on the lowest free path found, in meV per formula unit", "methods_and_checks": ["DFT, from structures that the learned potential PET-MAD proposed. Each semilocal functional has its own relaxations, and any other method is a single point on those of r²SCAN+rVV10. A film is a bulk cell, strained from its own composition's stress-free wurtzite phase. A barrier is its top over the starting state, so it leaves out the larger climb from any lower structure on the way. On a free path the rows of atoms needn't reverse in step, so its barrier depends on the cell's size. The main method is r²SCAN+rVV10. The other methods have only the saddle that is highest in the main one. Barriers have no measured values. The nearest checks against measurements follow, for r²SCAN+rVV10. The steepest slope of a uniform reversal's energy against its polarisation, in stress-free cells, against alloy films' coercive fields: 4.0 times as large on 9 values (mark 50%). This missed our marks. In clamped AlScN it's 6 times. Films switch by nuclei and moving walls. That slope's relative changes, against those of coercive fields: the changes are 39% off; 12 of 14 go the right way. This met our marks."], "members": [{"member": "Sc", "r²SCAN+rVV10": 85.7, "r²SCAN": 82.0, "PBEsol": 80.2, "LDA": 85.0, "HSE06": 81.1}, {"member": "B", "r²SCAN+rVV10": 98.5, "r²SCAN": 91.9, "PBEsol": 97.5, "LDA": 105.2, "HSE06": 90.5}, {"member": "Y", "r²SCAN+rVV10": 76.3, "r²SCAN": 72.5, "PBEsol": 72.3, "LDA": 76.7, "HSE06": 71.5}, {"member": "Gd", "r²SCAN+rVV10": 75.6, "r²SCAN": 71.9, "PBEsol": 71.3, "LDA": 75.8, "HSE06": 71.1}, {"member": "La", "r²SCAN+rVV10": 60.0, "r²SCAN": 54.6, "PBEsol": 56.3, "LDA": 60.1, "HSE06": 54.2}, {"member": "Lu", "r²SCAN+rVV10": 80.5, "r²SCAN": 77.1, "PBEsol": 75.3, "LDA": 80.3, "HSE06": 76.0}, {"member": "In", "r²SCAN+rVV10": 100.7, "r²SCAN": 96.0, "PBEsol": 94.3, "LDA": 100.6, "HSE06": 95.1}], "agreement": {"margin": 2.0, "all methods": {"on_each_member's_sign": {"agree": 7, "disagree": 0}, "on_each_pair's_order": {"agree": 19, "disagree": 1, "too_close_to_tell": 1}}, "r²SCAN against r²SCAN+rVV10": {"on_each_member's_sign": {"agree": 7, "disagree": 0}, "on_each_pair's_order": {"agree": 20, "disagree": 0, "too_close_to_tell": 1}, "mean_difference": -4.47, "mean_absolute_difference_as_percent_of_the_mean_size": 5.4, "mean_absolute_difference_in_changes_between_members_as_percent_of_their_mean_size": 7.9}, "PBEsol against r²SCAN+rVV10": {"on_each_member's_sign": {"agree": 7, "disagree": 0}, "on_each_pair's_order": {"agree": 19, "disagree": 1, "too_close_to_tell": 1}, "mean_difference": -4.3, "mean_absolute_difference_as_percent_of_the_mean_size": 5.2, "mean_absolute_difference_in_changes_between_members_as_percent_of_their_mean_size": 11.8}, "LDA against r²SCAN+rVV10": {"on_each_member's_sign": {"agree": 7, "disagree": 0}, "on_each_pair's_order": {"agree": 19, "disagree": 1, "too_close_to_tell": 1}, "mean_difference": 0.914, "mean_absolute_difference_as_percent_of_the_mean_size": 1.5, "mean_absolute_difference_in_changes_between_members_as_percent_of_their_mean_size": 13.4}, "HSE06 against r²SCAN+rVV10": {"on_each_member's_sign": {"agree": 7, "disagree": 0}, "on_each_pair's_order": {"agree": 20, "disagree": 0, "too_close_to_tell": 1}, "mean_difference": -5.4, "mean_absolute_difference_as_percent_of_the_mean_size": 6.5, "mean_absolute_difference_in_changes_between_members_as_percent_of_their_mean_size": 8.0}}}, {"quantity": "the polarisation that reverses by the layered hexagonal structure, in μC/cm²", "methods_and_checks": ["DFT, from structures that the learned potential PET-MAD proposed. Each semilocal functional has its own relaxations, and any other method is a single point on those of r²SCAN+rVV10. A film is a bulk cell, strained from its own composition's stress-free wurtzite phase. The nearest checks against measurements follow, for r²SCAN+rVV10. The polarisation, against the remanent one of AlScN, AlBN, AlYN, AlGdN, GaScN and ZnMgO films: 7% off on 15 values (mark 10%); the changes are 37% off; 6 of 6 go the right way. This met our marks."], "members": [{"member": "Sc", "r²SCAN+rVV10": 113.2, "r²SCAN": 113.3, "PBEsol": 113.2, "LDA": 115.0}, {"member": "B", "r²SCAN+rVV10": 134.6, "r²SCAN": 134.3, "PBEsol": 134.2, "LDA": 136.4}, {"member": "Y", "r²SCAN+rVV10": 107.2, "r²SCAN": 107.2, "PBEsol": 107.0, "LDA": 108.6}, {"member": "Gd", "r²SCAN+rVV10": 108.0, "r²SCAN": 108.0, "PBEsol": 107.7, "LDA": 109.4}, {"member": "La", "r²SCAN+rVV10": 108.8, "r²SCAN": 108.6, "PBEsol": 107.9, "LDA": 110.0}, {"member": "Lu", "r²SCAN+rVV10": 109.9, "r²SCAN": 110.0, "PBEsol": 110.0, "LDA": 111.8}, {"member": "In", "r²SCAN+rVV10": 117.7, "r²SCAN": 117.4, "PBEsol": 117.7, "LDA": 119.9}], "agreement": {"margin": 0.3, "all methods": {"on_each_member's_sign": {"agree": 7, "disagree": 0}, "on_each_pair's_order": {"agree": 20, "disagree": 0, "too_close_to_tell": 1}}, "r²SCAN against r²SCAN+rVV10": {"on_each_member's_sign": {"agree": 7, "disagree": 0}, "on_each_pair's_order": {"agree": 21, "disagree": 0}, "mean_difference": -0.0857, "mean_absolute_difference_as_percent_of_the_mean_size": 0.1, "mean_absolute_difference_in_changes_between_members_as_percent_of_their_mean_size": 2.1}, "PBEsol against r²SCAN+rVV10": {"on_each_member's_sign": {"agree": 7, "disagree": 0}, "on_each_pair's_order": {"agree": 20, "disagree": 0, "too_close_to_tell": 1}, "mean_difference": -0.243, "mean_absolute_difference_as_percent_of_the_mean_size": 0.2, "mean_absolute_difference_in_changes_between_members_as_percent_of_their_mean_size": 3.9}, "LDA against r²SCAN+rVV10": {"on_each_member's_sign": {"agree": 7, "disagree": 0}, "on_each_pair's_order": {"agree": 21, "disagree": 0}, "mean_difference": 1.67, "mean_absolute_difference_as_percent_of_the_mean_size": 1.5, "mean_absolute_difference_in_changes_between_members_as_percent_of_their_mean_size": 4.2}}}]}